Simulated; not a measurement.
{"formula": "Na3CuTi3S8", "space_group": "R-3m", "property": "Bader charges", "method": {"name": "r²SCAN, with Bader's analysis of the density", "program": "our DFT code", "known_error": "In our tests on over 100 crystals, our DFT code's and VASP's mean charges of an element differed by 0.01 e in the median, and by about 0.3 e at most, in perchlorates, where our DFT code's match a calculation with all the electrons."}, "notes": ["Sites are numbered by element in the order of the structure's list, and are given only where an element's atoms differ by 0.05 e or more.", "A Bader charge is not an oxidation state: in a salt it's usually smaller, and in an alloy it also counts how the atoms share the space.", "Our own script averages the atoms' charges, and gives any maximum of the density on a bond between two like atoms of a non-metal or metalloid to those atoms.", "Electrons between the atoms, as in an electride, count as an atom's unless the density has a maximum there."], "caution": "The crystal's structure or ground state is in some doubt; see the notes after the results.", "structure": {"cell": {"a": 7.075, "c": 19.868}, "sites": [["Na", "9d", 0.5, 0, 0.5], ["Cu", "3a", 0, 0, 0], ["Ti", "9e", 0.5, 0, 0], ["S", "6c", 0, 0, 0.2626], ["S", "18h", 0.1635, 0.8365, 0.5987]], "relaxed_in": "r²SCAN", "starting_structure": "a calculated one from the Alexandria database"}, "values": {"mean_charges_e": {"Na": 0.86, "Cu": 0.74, "Ti": 1.85, "S": -1.11}, "charges_of_unlike_sites_e": {"S1": -1.22, "S2": -1.07}, "mean_basin_volumes_Å3": {"Na": 9.1, "Cu": 10.9, "Ti": 9.0, "S": 27.7}}, "ground_state": {"method": "r²SCAN", "program": "our DFT code", "energy_above_hull_meV_per_atom": 69, "magnetic_order": "ferrimagnetic", "kind_of_order_is_decided_in_this_method": false}, "notes_on_the_results": {"notes": ["The remaining notes are on the crystal's structure and ground state.", "DFT often gives a metal weak moments that the real one lacks, so this one's may not be real."]}, "run_times": {"this_property": ["Our DFT code, r²SCAN single point with Bader charges (15 atoms, 400 k-points, spin-polarised): 48 s on 16 vCPUs (Intel Xeon)."]}}